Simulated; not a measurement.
{"subject": "A step of wet etching: the Si–Si bond of SiF–Si at a corner of a ten-atom cage cut from silicon and capped with H, as on a (111) face, attacked in water by OH⁻, with 3 further water molecules", "context": "The cluster is a free molecule that stands for one site of silicon, with no lattice to hold it. The etchant is met in TMAH, KOH and ammonia baths. Clusters and etchants are crossed systematically, so this needn't be a workable etch, and one step's rate isn't a film's etch rate.", "cluster_smiles": "F[Si:1]12[SiH2][SiH]3[SiH2][SiH]([SiH2][SiH]([SiH2]3)[SiH2:2]1)[SiH2]2", "etchant_smiles": "[OH-:3]", "numbered_atoms": "1 is the centre, 2 leaves it, and 3 or an atom like it attacks. Protons on N, O, S and halogens are free to move, so the names are of the starting forms.", "total_charge": -1, "method": {"search": "A learned potential (OrbMol-v2), with a correction for the solvent that we fitted to DFT, searched at random for the complexes, intermediates and saddles, with protons passing directly or by way of the other molecules. It kept only paths on which the named etchant breaks the named bond, though a water may bind the centre too, and which leave the cluster's other bonds whole. So an attack by another of the molecules, on another bond or on a capping group may be faster. Most of that search ran on a quicker network that we taught to copy the potential, which then refined the lowest. All structures are closed shells, so no path by way of radicals, or of the solid's own electrons and holes, was searched.", "structures_and_vibrations": "B3LYP-D4 in PySCF, in a C-PCM continuum of water with SMD's radii (but at least 2 Å for metals), then converged the lowest candidates, followed each saddle downhill to both its ends by relaxations in short steps, and gave the vibrations, by differences of its forces. Its basis is def2-SVP on H to F, and def2-TZVP on heavier atoms without the main groups' f functions, with diffuse functions on N, chalcogens and halogens. Every structure, vibration and energy here is from DFT or beyond. ", "energies": "Final energies are single points by PySCF, in the def2-TZVPD basis with density fitting, in SMD's continuum of water at 25 °C, with SMD18's radii for Br and I and at least 2 Å for each metal. Elements past Kr have def2's scalar-relativistic core potentials, and there is no other relativity, no spin–orbit coupling and no counterpoise correction. The second continuum is C-PCM, with 1.2 times the van der Waals radii (1.32 Å for H, and at least 2.4 Å for metals) and no surface tensions. The values in a vacuum are on the same structures. There most ions with two or more negative charges don't bind their last electrons, which only the basis holds in. CCSD(T) is a composite estimate of its basis limit in a vacuum, with ωB97M-V's solvation energy added: Hartree–Fock in quadruple zeta, MP2's correlation extrapolated from triple and quadruple zeta (both by PySCF), and Psi4's DLPNO-CCSD(T) less its local MP2 in triple zeta, with its normal cut-offs, but for a tight one on pairs and looser ones on triples. The bases are jun-cc-pV(n+d)Z for H, B to F and Al to Cl, cc-pwCVnZ for the d block, and aug-cc-pwCVnZ less its highest diffuse shell for the heavier p block, with core potentials from Cu on. The d block's outer cores and the heavier p block's d shells are correlated, and other cores are frozen. On 14 small reactions of ours, the local approximation was 0.014 eV (0.6% of their mean size) from canonical CCSD(T) on average, and at most 0.04 eV (3%), and bound every complex a little too weakly.", "charges_and_bond_orders": "Charges, Wiberg's bond orders (both in intrinsic atomic orbitals) and frontier levels are ωB97M-V's in SMD. Atoms are numbered by their lines in that point's own structure, and angles are in degrees.", "free_energies": "A free energy adds to each method's energy the zero-point and thermal terms of a rigid rotor and harmonic oscillator, with Grimme's free-rotor entropy for soft modes, at 1 mol/L. Each state is the lowest arrangement that was found for it, with no symmetry number or entropy of conformers, so values are for one bond. Changes of conformer and of hydrogen bonds, the moves of protons away from an intermediate's centre or within the reactants' and products' complexes, and a metal's uptake of water are all taken to be fast.", "barriers_and_rates": "The barrier is the largest rise in free energy along the path, from the separate reactants, their complex, or any intermediate that is reached before that rise's top. B3LYP-D4, with estimated thermal terms, judges which minima off the path are so reached. But where such a minimum seemed deep enough to raise the barrier, and its way in lay within about 30 kJ/mol of that top, ωB97M-V at 25 °C settles it for all methods. Every method's barrier is along the path that is lowest by ωB97M-V, which needn't be its own lowest. Rates are Eyring's, with no tunnelling or recrossing. The continuum is that of pure water at 25 °C at every temperature, which is a rough stand-in for a hot or concentrated bath, and its own entropy is counted in the energy. Bringing molecules together costs a gas's entropy here, so a barrier from the separate reactants probably grows too fast with temperature, by roughly 15 kJ/mol in 100 K, and these rates give no reliable activation energy."}, "known_errors": "These calculations missed their check against measurements, in every method. On 31 measured rates of molecules in water, ωB97M-V's barriers are 13 kJ/mol (17%) off on average, which is over a hundredfold in rate. It orders 49 of 53 clearly different pairs of molecules' rates rightly, but its differences are about as far off as the measured ones are large. Against 19 etch rates of Si, Ge and their compounds, each taken as one site's barrier, it's 27 kJ/mol (30%) off, and orders only 16 of 21 clear pairs rightly, so it doesn't predict selectivities. Its 22 activation energies are 30 kJ/mol (51%) too low on average. No molecule tested an oxidation, fluoride's attack on Si, or any bond of Si or Ge but Si–O, and nothing tested HfO₂, ZrO₂, a low-k film or any III–V compound but AlN. For Si–Si and Si–H bonds, ωB97M-V's barriers are 4 kJ/mol (5%) off on average against five etch rates of silicon, in baths with no oxidant. Water's own path also runs in such a bath, so a barrier above water's doesn't mean that this etchant slows the step. In our own tests, three new searches in place of the one, with an earlier and less thorough way of following them up, moved 102 barriers by 4 kJ/mol (6%) on average, 13 of them by over 10, and by at most 26. Converging and vibrating the structures again in a triple-zeta basis on every atom moved 21 smaller cases' barriers by 1.2 kJ/mol (1.4%) on average, and by at most 4. The forces leave out the grid's response. Adding it, on a finer grid, moved 34 structures' free energies by 0.3 kJ/mol on average (0.4% of a typical barrier), and by at most 3.", "separate_reactants": {"about": "The zero of every level is the cluster alone at 1 mol/L, and the etchant together with its waters at 1 mol/L, each in the continuum.", "cluster": {"centre": "Si2", "centre's_charge": 0.58, "centre's_neighbours": [{"atoms": "Si2–Si10", "group": "SiH₂(Si), which leaves", "length_ang": 2.349, "bond_order": 0.96, "charge": 0.2}, {"atoms": "Si2–F1", "group": "F", "length_ang": 1.654, "bond_order": 0.59, "charge": -0.59, "hydrogen_bonds_accepted": 0, "angle_from_the_leaving_atom": 108}, {"atoms": "Si2–Si3", "group": "SiH₂(Si)", "length_ang": 2.35, "bond_order": 0.96, "charge": 0.2, "angle_from_the_leaving_atom": 110}, {"atoms": "Si2–Si11", "group": "SiH₂(Si)", "length_ang": 2.35, "bond_order": 0.96, "charge": 0.2, "angle_from_the_leaving_atom": 110}], "highest_filled_eV": -9.364, "lowest_empty_eV": -0.008}, "etchant_with_its_waters": {"molecules": "OH⁻ + 3 H₂O", "highest_filled_eV": -9.85}}, "mechanism": "associative: the centre takes a new group, and the bond breaks afterwards", "lowest_path_found": [{"point": "the reactants' complex", "molecules": "Si₁₀H₁₅F + OH⁻ + 3 H₂O", "free_energy_at_25_C_kJ_per_mol": {"ωB97M-V": 31.1, "PBE0-D3(BJ)": 32.7, "r²SCAN-D4": 29.7, "LC-ωPBE-D3(BJ)": 34.1, "ωB97M-V in C-PCM": 41.1}, "energy_without_thermal_terms_by_ωB97M-V_kJ_per_mol": -27.2, "centre": "Si2", "centre's_charge": 0.55, "centre's_neighbours": [{"atoms": "Si2–Si10", "group": "SiH₂(Si), which leaves", "length_ang": 2.35, "bond_order": 0.97, "charge": 0.21}, {"atoms": "Si2–F1", "group": "F", "length_ang": 1.663, "bond_order": 0.58, "charge": -0.57, "hydrogen_bonds_accepted": 0, "angle_from_the_leaving_atom": 109}, {"atoms": "Si2–Si3", "group": "SiH₂(Si)", "length_ang": 2.351, "bond_order": 0.96, "charge": 0.21, "angle_from_the_leaving_atom": 110}, {"atoms": "Si2–Si11", "group": "SiH₂(Si)", "length_ang": 2.349, "bond_order": 0.97, "charge": 0.21, "angle_from_the_leaving_atom": 112}], "imaginary_modes_counted_as_real_per_cm": ["24i"]}, {"point": "saddle 1", "what": "Between the two ends of its descents, Si2–O15 forms.", "unstable_mode_per_cm": "56i", "that_mode_mostly_changes": ["Si2–O15"], "free_energy_at_25_C_kJ_per_mol": {"ωB97M-V": 49.0, "PBE0-D3(BJ)": 51.9, "r²SCAN-D4": 45.8, "LC-ωPBE-D3(BJ)": 54.7, "ωB97M-V in C-PCM": 50.6}, "energy_without_thermal_terms_by_ωB97M-V_kJ_per_mol": -14.6, "centre": "Si2", "centre's_charge": 0.61, "centre's_neighbours": [{"atoms": "Si2–Si10", "group": "SiH₂(Si), which leaves", "length_ang": 2.345, "bond_order": 0.96, "charge": 0.21}, {"atoms": "Si2–F1", "group": "F", "length_ang": 1.651, "bond_order": 0.59, "charge": -0.59, "hydrogen_bonds_accepted": 0, "angle_from_the_leaving_atom": 113}, {"atoms": "Si2–Si3", "group": "SiH₂(Si)", "length_ang": 2.371, "bond_order": 0.93, "charge": 0.17, "angle_from_the_leaving_atom": 105}, {"atoms": "Si2–Si11", "group": "SiH₂(Si)", "length_ang": 2.346, "bond_order": 0.96, "charge": 0.22, "angle_from_the_leaving_atom": 118}, {"atoms": "Si2–O15", "group": "OH", "length_ang": 3.028, "bond_order": 0.06, "charge": -0.95, "hydrogen_bonds_accepted": 2, "angle_from_the_leaving_atom": 78}], "other_imaginary_modes_counted_as_real_per_cm": ["20i"]}, {"point": "intermediate 1", "what": "an adduct", "molecules": "Si₁₀H₁₆OF⁻ + 3 H₂O", "free_energy_at_25_C_kJ_per_mol": {"ωB97M-V": -20.7, "PBE0-D3(BJ)": -10.3, "r²SCAN-D4": -14.5, "LC-ωPBE-D3(BJ)": -7.7, "ωB97M-V in C-PCM": -24.3}, "energy_without_thermal_terms_by_ωB97M-V_kJ_per_mol": -93.8, "centre": "Si2", "centre's_charge": 0.8, "centre's_neighbours": [{"atoms": "Si2–Si10", "group": "SiH₂(Si), which leaves", "length_ang": 2.36, "bond_order": 0.91, "charge": 0.15}, {"atoms": "Si2–F1", "group": "F", "length_ang": 1.841, "bond_order": 0.34, "charge": -0.65, "hydrogen_bonds_accepted": 1, "angle_from_the_leaving_atom": 90}, {"atoms": "Si2–Si3", "group": "SiH₂(Si)", "length_ang": 2.359, "bond_order": 0.92, "charge": 0.17, "angle_from_the_leaving_atom": 121}, {"atoms": "Si2–Si11", "group": "SiH₂(Si)", "length_ang": 2.488, "bond_order": 0.76, "charge": 0.03, "angle_from_the_leaving_atom": 93}, {"atoms": "Si2–O12", "group": "OH", "length_ang": 1.717, "bond_order": 0.66, "charge": -0.87, "hydrogen_bonds_accepted": 1, "angle_from_the_leaving_atom": 119}]}, {"point": "held point 1", "what": "No lower saddle was found for this part, in which Si2–Si10 breaks. In its place this is the structure relaxed with Si2–Si10 held apart, from which DFT falls to the bonded side when it's let go.", "force_left_on_that_bond_eV_per_ang": 0.03, "free_energy_at_25_C_kJ_per_mol": {"ωB97M-V": 0.0, "PBE0-D3(BJ)": 15.0, "r²SCAN-D4": 8.5, "LC-ωPBE-D3(BJ)": 28.8, "ωB97M-V in C-PCM": -6.5}, "energy_without_thermal_terms_by_ωB97M-V_kJ_per_mol": -69.2, "centre": "Si2", "centre's_charge": 1.12, "centre's_neighbours": [{"atoms": "Si2–Si10", "group": "SiH₂(Si), which leaves", "length_ang": 4.219, "bond_order": 0, "charge": -0.35}, {"atoms": "Si2–F1", "group": "F", "length_ang": 1.655, "bond_order": 0.57, "charge": -0.6, "hydrogen_bonds_accepted": 0, "angle_from_the_leaving_atom": 156}, {"atoms": "Si2–Si3", "group": "SiH₂(Si)", "length_ang": 2.351, "bond_order": 0.94, "charge": 0.18, "angle_from_the_leaving_atom": 69}, {"atoms": "Si2–Si11", "group": "SiH₂(Si)", "length_ang": 2.356, "bond_order": 0.93, "charge": 0.14, "angle_from_the_leaving_atom": 68}, {"atoms": "Si2–O12", "group": "OH", "length_ang": 1.648, "bond_order": 0.8, "charge": -0.89, "hydrogen_bonds_accepted": 1, "angle_from_the_leaving_atom": 97}]}, {"point": "intermediate 2", "what": "an intermediate with the bond broken and a new group on the centre", "molecules": "Si₁₀H₁₆OF⁻ + 3 H₂O", "free_energy_at_25_C_kJ_per_mol": {"ωB97M-V": -6.8, "PBE0-D3(BJ)": 7.1, "r²SCAN-D4": 4.2, "LC-ωPBE-D3(BJ)": 19.4, "ωB97M-V in C-PCM": -10.5}, "energy_without_thermal_terms_by_ωB97M-V_kJ_per_mol": -74.7, "centre": "Si2", "centre's_charge": 1.11, "centre's_neighbours": [{"atoms": "Si2–Si10", "group": "SiH₂(Si), which leaves", "length_ang": 3.897, "bond_order": 0, "charge": -0.28}, {"atoms": "Si2–F1", "group": "F", "length_ang": 1.658, "bond_order": 0.57, "charge": -0.6, "hydrogen_bonds_accepted": 0, "angle_from_the_leaving_atom": 176}, {"atoms": "Si2–Si3", "group": "SiH₂(Si)", "length_ang": 2.363, "bond_order": 0.93, "charge": 0.15, "angle_from_the_leaving_atom": 74}, {"atoms": "Si2–Si11", "group": "SiH₂(Si)", "length_ang": 2.359, "bond_order": 0.94, "charge": 0.18, "angle_from_the_leaving_atom": 78}, {"atoms": "Si2–O12", "group": "OH", "length_ang": 1.649, "bond_order": 0.79, "charge": -0.89, "hydrogen_bonds_accepted": 1, "angle_from_the_leaving_atom": 78}]}, {"point": "saddle 2", "what": "Between the two ends of its descents, H35 moves from O14 to Si10.", "unstable_mode_per_cm": "716i", "that_mode_mostly_changes": ["O14–H35", "Si10–H35"], "free_energy_at_25_C_kJ_per_mol": {"ωB97M-V": 9.9, "PBE0-D3(BJ)": 17.3, "r²SCAN-D4": 4.5, "LC-ωPBE-D3(BJ)": 33.2, "ωB97M-V in C-PCM": 4.3}, "energy_without_thermal_terms_by_ωB97M-V_kJ_per_mol": -44.3, "centre": "Si2", "centre's_charge": 1.14, "centre's_neighbours": [{"atoms": "Si2–Si10", "group": "SiH₂(Si), which leaves", "length_ang": 4.122, "bond_order": 0, "charge": -0.14}, {"atoms": "Si2–F1", "group": "F", "length_ang": 1.648, "bond_order": 0.59, "charge": -0.59, "hydrogen_bonds_accepted": 0, "angle_from_the_leaving_atom": 134}, {"atoms": "Si2–Si3", "group": "SiH₂(Si)", "length_ang": 2.371, "bond_order": 0.91, "charge": 0.14, "angle_from_the_leaving_atom": 77}, {"atoms": "Si2–Si11", "group": "SiH₂(Si)", "length_ang": 2.351, "bond_order": 0.92, "charge": 0.15, "angle_from_the_leaving_atom": 112}, {"atoms": "Si2–O14", "group": "OH", "length_ang": 1.629, "bond_order": 0.82, "charge": -0.92, "hydrogen_bonds_accepted": 2, "angle_from_the_leaving_atom": 40}], "other_changing_bonds": [{"atoms": "Si10–H35", "length_ang": 1.89, "bond_order": 0.46}, {"atoms": "O14–H35", "length_ang": 1.171, "bond_order": 0.45}]}, {"point": "the products' complex", "molecules": "Si₁₀H₁₆OF⁻ + 3 H₂O", "free_energy_at_25_C_kJ_per_mol": {"ωB97M-V": -91.3, "PBE0-D3(BJ)": -66.2, "r²SCAN-D4": -83.4, "LC-ωPBE-D3(BJ)": -72.3, "ωB97M-V in C-PCM": -91.9}, "energy_without_thermal_terms_by_ωB97M-V_kJ_per_mol": -154.2, "centre": "Si2", "centre's_charge": 1.16, "centre's_neighbours": [{"atoms": "Si2–Si10", "group": "SiH₃(Si), which leaves", "length_ang": 4.31, "bond_order": 0, "charge": 0.41}, {"atoms": "Si2–F1", "group": "F", "length_ang": 1.664, "bond_order": 0.55, "charge": -0.61, "hydrogen_bonds_accepted": 0}, {"atoms": "Si2–Si3", "group": "SiH₂(Si)", "length_ang": 2.377, "bond_order": 0.89, "charge": 0.11}, {"atoms": "Si2–Si11", "group": "SiH₂(Si)", "length_ang": 2.377, "bond_order": 0.88, "charge": 0.11}, {"atoms": "Si2–O14", "group": "O", "length_ang": 1.59, "bond_order": 1.01, "charge": -1.06, "hydrogen_bonds_accepted": 2}]}], "barrier": {"at_25_C_kJ_per_mol": {"ωB97M-V": 49.0, "PBE0-D3(BJ)": 51.9, "r²SCAN-D4": 45.8, "LC-ωPBE-D3(BJ)": 54.7, "ωB97M-V in C-PCM": 50.6}, "range_over_the_methods_kJ_per_mol": 8.9, "that_range_as_percent_of_ωB97M-V's_barrier": 18, "by_ωB97M-V_it_runs": "from the separate reactants to saddle 1", "its_parts_by_ωB97M-V_kJ_per_mol": {"energy_in_a_vacuum": -64.8, "the_continuum": 50.2, "zero_point_energy": 6.7, "thermal_enthalpy": -1.2, "minus_T_times_entropy": 58.2}, "the_same_rise_by_the_structures'_B3LYP-D4_kJ_per_mol": 56.0}, "rates": [{"celsius": 25, "barrier_by_ωB97M-V_kJ_per_mol": 49.0, "log10_of_the_rate_per_second_with_1_mol_per_L_of_etchant": {"ωB97M-V": 4.2, "PBE0-D3(BJ)": 3.7, "r²SCAN-D4": 4.8, "LC-ωPBE-D3(BJ)": 3.2, "ωB97M-V in C-PCM": 3.9}, "log10_of_the_dilute_rate_constant_from_the_separate_reactants_by_ωB97M-V_L_per_mol_s": 4.2}, {"celsius": 80, "barrier_by_ωB97M-V_kJ_per_mol": 59.8, "log10_of_the_rate_per_second_with_1_mol_per_L_of_etchant": {"ωB97M-V": 4.0, "PBE0-D3(BJ)": 3.6, "r²SCAN-D4": 4.5, "LC-ωPBE-D3(BJ)": 3.2, "ωB97M-V in C-PCM": 3.8}}], "net_reaction": {"about": "That bond's reaction with the neutral reagent, between separate molecules in the continuum with no explicit water, each at 1 mol/L but for water, which is pure. Against eight measured equilibria, ωB97M-V's net reactions are 28 kJ/mol (109%) too favourable for the four in which HF replaces a borate's OH, and 6 (47%) off on average for the rest.", "smiles": "F[Si]12[SiH2][SiH]3[SiH2][SiH]([SiH2][SiH]([SiH2]3)[SiH2]1)[SiH2]2 + O >> O[Si]1(F)[SiH2][SiH]2[SiH2][SiH]([SiH3])[SiH2][SiH]([SiH2]2)[SiH2]1", "free_energy_at_25_C_kJ_per_mol": {"ωB97M-V": -60.0, "PBE0-D3(BJ)": -38.3, "r²SCAN-D4": -51.3, "LC-ωPBE-D3(BJ)": -45.9, "CCSD(T)": -49.3, "ωB97M-V in C-PCM": -61.3}, "energy_without_thermal_terms_by_ωB97M-V_kJ_per_mol": -82.3}, "starts_in_the_search": 8617, "series": ["A bond at a corner of a ten-atom cage cut from silicon and capped with H, as on a (111) face, in which what changes is the centre's groups", "Si–Si bonds of a centre with F in cages cut from silicon, in which what changes is the site", "SiF–Si at a corner of a ten-atom cage cut from silicon and capped with H, as on a (111) face with each etchant"], "structures_ang": {"the separate cluster": ["F 1.876 -2.134 2.765", "Si 1.092 -1.247 1.609", "Si -1.159 -1.917 1.536", "Si -2.263 -0.641 -0.101", "Si -1.252 -1.003 -2.188", "Si 1.004 -0.361 -2.099", "Si 1.149 1.914 -1.541", "Si 0.135 2.288 0.543", "Si -2.117 1.635 0.453", "Si 1.247 1.026 2.183", "Si 2.115 -1.638 -0.469", "H -1.791 -1.705 2.868", "H -1.241 -3.365 1.202", "H -3.694 -1.060 -0.152", "H -1.957 -0.202 -3.227", "H -1.356 -2.441 -2.560", "H 1.651 -0.600 -3.421", "H 0.465 2.729 -2.583", "H 2.577 2.332 -1.489", "H 0.230 3.733 0.900", "H -2.766 1.877 1.772", "H -2.832 2.444 -0.571", "H 0.624 1.248 3.517", "H 2.680 1.425 2.260", "H 2.031 -3.086 -0.804", "H 3.552 -1.252 -0.402"], "the reactants' complex": ["F 0.144 -0.129 2.839", "Si 0.557 0.069 1.240", "Si 2.830 0.665 1.163", "Si 3.461 0.963 -1.080", "Si 3.107 -1.034 -2.262", "Si 0.841 -1.633 -2.142", "Si -0.472 0.074 -3.076", "Si -0.110 2.082 -1.917", "Si 2.159 2.668 -2.029", "Si -0.753 1.791 0.323", "Si 0.235 -1.962 0.104", "O -3.511 -1.156 2.286", "O -3.823 -1.041 -0.301", "O -1.604 -2.565 3.410", "O -2.596 0.949 3.562", "H 3.645 -0.411 1.791", "H 3.040 1.924 1.930", "H 4.904 1.335 -1.129", "H 3.948 -2.119 -1.685", "H 3.504 -0.846 -3.685", "H 0.618 -2.905 -2.889", "H -1.912 -0.296 -3.002", "H -0.110 0.251 -4.510", "H -0.941 3.167 -2.515", "H 2.556 2.868 -3.450", "H 2.387 3.946 -1.299", "H -0.539 3.043 1.098", "H -2.196 1.437 0.381", "H -1.178 -2.404 0.193", "H 1.104 -3.004 0.718", "H -4.360 -1.396 2.684", "H -3.698 -1.069 0.710", "H -3.389 -0.223 -0.584", "H -2.353 -2.040 2.971", "H -0.882 -1.924 3.489", "H -2.968 0.147 3.063", "H -1.643 0.779 3.600"], "saddle 1": ["F -0.539 -2.842 -1.412", "Si -0.297 -1.636 -0.309", "Si 0.463 -2.836 1.589", "Si 0.900 -1.413 3.406", "Si -1.051 -0.242 3.970", "Si -1.825 0.914 2.081", "Si -0.189 2.433 1.361", "Si 1.812 1.305 0.886", "Si 2.537 0.151 2.794", "Si 1.487 -0.223 -0.873", "Si -2.306 -0.638 0.379", "O 0.703 1.874 -4.823", "O -1.252 2.147 -2.824", "O 0.391 -0.922 -4.734", "O -1.263 -0.384 -2.892", "H 1.708 -3.583 1.251", "H -0.560 -3.842 1.999", "H 1.371 -2.213 4.575", "H -0.767 0.716 5.075", "H -2.102 -1.187 4.440", "H -3.077 1.652 2.420", "H -0.666 3.143 0.139", "H 0.046 3.458 2.416", "H 2.850 2.293 0.470", "H 2.770 1.106 3.914", "H 3.825 -0.538 2.503", "H 2.711 -1.070 -0.979", "H 1.330 0.515 -2.147", "H -3.081 0.022 -0.699", "H -3.160 -1.711 0.965", "H 0.052 2.079 -4.112", "H -1.303 1.105 -2.803", "H -0.898 2.411 -1.963", "H 0.689 0.890 -4.857", "H 1.137 -1.369 -4.310", "H -0.308 -0.767 -3.975", "H -2.135 -0.798 -2.919"], "intermediate 1": ["F 2.240 1.651 -0.257", "Si 1.059 0.498 0.559", "Si 2.401 -1.316 -0.128", "Si 1.280 -2.814 -1.554", "Si -0.191 -4.114 -0.273", "Si -1.673 -2.656 0.806", "Si -2.989 -1.730 -0.897", "Si -1.609 -0.354 -2.198", "Si 0.078 -1.644 -3.192", "Si -0.684 1.307 -0.811", "Si -0.461 -0.951 1.893", "O 1.407 1.312 2.031", "O 1.955 4.317 -0.225", "O -0.628 2.836 3.089", "O -0.462 4.832 1.104", "H 3.667 -0.917 -0.812", "H 2.816 -2.105 1.073", "H 2.281 -3.697 -2.225", "H -0.922 -5.088 -1.134", "H 0.597 -4.904 0.717", "H -2.546 -3.440 1.733", "H -3.615 -2.795 -1.732", "H -4.096 -0.908 -0.328", "H -2.418 0.295 -3.275", "H 1.002 -0.763 -3.963", "H -0.524 -2.605 -4.162", "H -1.801 1.800 0.050", "H -0.297 2.455 -1.685", "H 0.265 -1.664 2.999", "H -1.515 -0.161 2.618", "H 2.095 1.989 1.931", "H 2.095 3.342 -0.245", "H 2.708 4.667 0.274", "H 0.082 2.236 2.755", "H -1.441 2.314 3.017", "H -0.549 4.137 1.793", "H 0.391 4.636 0.656"], "held point 1": ["F 2.414 -1.375 2.032", "Si 1.630 -1.172 0.588", "Si -0.283 -2.508 0.873", "Si -1.833 -1.445 2.294", "Si -0.781 0.314 3.442", "Si -0.154 1.996 1.930", "Si -2.068 2.738 0.796", "Si -3.039 1.000 -0.443", "Si -3.691 -0.602 1.138", "Si -1.490 0.066 -1.967", "Si 1.484 1.176 0.450", "O 2.600 -1.827 -0.572", "O 2.752 0.590 -3.553", "O 4.469 -0.269 -1.615", "O 1.208 -1.643 -3.055", "H -0.888 -2.951 -0.406", "H 0.205 -3.730 1.584", "H -2.282 -2.458 3.297", "H 0.404 -0.187 4.194", "H -1.732 0.883 4.440", "H 0.451 3.125 2.699", "H -1.667 3.866 -0.097", "H -3.001 3.316 1.810", "H -4.322 1.577 -0.975", "H -4.379 -1.753 0.479", "H -4.648 -0.068 2.154", "H -2.551 -0.686 -2.773", "H -1.425 1.298 -2.870", "H 1.287 1.665 -0.937", "H 2.812 1.684 0.915", "H 3.357 -1.262 -0.918", "H 2.238 1.341 -3.218", "H 3.914 0.148 -2.324", "H 4.724 0.457 -1.026", "H 2.150 -0.190 -3.446", "H 0.413 -1.205 -2.653", "H 1.725 -1.910 -2.267"], "intermediate 2": ["F -2.150 1.326 2.726", "Si -1.500 0.355 1.550", "Si 0.805 0.387 2.073", "Si 2.079 1.860 0.752", "Si 0.712 3.569 -0.087", "Si -0.831 2.664 -1.602", "Si 0.293 1.526 -3.323", "Si 1.551 -0.246 -2.444", "Si 3.134 0.751 -1.030", "Si 0.282 -1.787 -1.174", "Si -2.350 1.298 -0.438", "O -2.185 -1.127 1.783", "O -3.152 -2.680 -0.339", "O 0.828 -4.053 1.245", "O -0.875 -3.000 3.097", "H 0.920 0.835 3.493", "H 1.371 -0.985 2.006", "H 3.115 2.466 1.642", "H -0.004 4.251 1.029", "H 1.553 4.593 -0.770", "H -1.623 3.785 -2.195", "H 1.092 2.541 -4.078", "H -0.738 1.014 -4.274", "H 2.323 -0.846 -3.581", "H 3.997 1.747 -1.734", "H 4.055 -0.273 -0.451", "H -0.285 -0.654 -0.316", "H -0.921 -1.859 -2.116", "H -2.896 0.237 -1.323", "H -3.502 2.161 -0.035", "H -0.217 -3.380 2.457", "H -2.851 -2.122 0.411", "H -2.517 -2.477 -1.046", "H 0.756 -3.446 0.454", "H -1.685 -1.821 2.312", "H -0.342 -2.621 3.813", "H 1.757 -3.986 1.515"], "saddle 2": ["F -0.241 -3.228 -1.847", "Si -0.041 -1.715 -1.227", "Si -1.294 -0.304 -2.664", "Si -0.561 1.925 -2.844", "Si 1.778 2.073 -2.793", "Si 2.546 1.064 -0.820", "Si 1.505 1.987 1.086", "Si -0.795 2.502 0.995", "Si -1.308 3.342 -1.132", "Si -2.157 0.623 1.428", "Si 2.261 -1.239 -1.184", "O 1.005 -1.884 2.501", "O -1.904 -3.947 1.487", "O -0.612 -1.749 0.299", "O -0.672 -3.452 3.995", "H -2.735 -0.344 -2.291", "H -1.174 -0.902 -4.027", "H -1.058 2.435 -4.158", "H 2.397 1.397 -3.968", "H 2.165 3.512 -2.844", "H 4.012 1.319 -0.683", "H 1.774 1.079 2.242", "H 2.276 3.236 1.363", "H -0.936 3.665 1.932", "H -2.782 3.539 -1.253", "H -0.676 4.672 -1.381", "H -2.212 0.650 2.940", "H -3.522 1.168 1.075", "H 2.891 -1.564 -2.496", "H 2.935 -2.053 -0.135", "H 1.168 -0.968 2.773", "H -1.473 -3.211 1.001", "H 0.455 -1.812 1.682", "H -1.535 -3.867 2.393", "H -1.317 -0.891 0.670", "H -0.013 -2.864 3.548", "H -0.153 -4.196 4.336"], "the products' complex": ["F 1.439 0.214 3.339", "Si 1.422 0.166 1.676", "Si 0.237 2.164 1.174", "Si -2.110 2.018 1.309", "Si -2.759 0.127 2.536", "Si -2.038 -1.818 1.442", "Si -2.964 -1.888 -0.713", "Si -2.329 -0.019 -1.984", "Si -3.019 1.916 -0.851", "Si -0.017 -0.008 -2.383", "Si 0.313 -1.901 1.296", "O 3.881 -0.703 -2.469", "O 3.892 -2.012 0.017", "O 2.900 0.185 1.089", "O 3.564 1.674 -1.003", "H 0.598 2.664 -0.184", "H 0.682 3.208 2.145", "H -2.643 3.242 1.977", "H -2.167 0.188 3.902", "H -4.241 0.104 2.686", "H -2.531 -3.010 2.193", "H -4.452 -1.912 -0.625", "H -2.533 -3.139 -1.399", "H -3.015 -0.078 -3.308", "H -4.508 1.910 -0.773", "H -2.613 3.129 -1.616", "H 0.372 1.175 -3.194", "H 0.391 -1.242 -3.103", "H 0.794 -2.873 2.322", "H 0.671 -2.470 -0.034", "H 3.760 0.194 -2.086", "H 3.915 -1.272 -1.668", "H 4.788 -2.126 0.368", "H 3.534 -1.190 0.474", "H 0.724 0.049 -1.102", "H 3.283 1.153 -0.192", "H 2.778 2.181 -1.258"]}, "run_times": ["search by a learned potential (OrbMol-v2) plus a model of solvation (37 atoms): 1,272 s on 32 vCPUs (AMD EPYC).", "convergence of saddles, with the descents to their ends, by B3LYP-D4 in C-PCM water, in PySCF, 5 runs (37 atoms): 1,832 to 4,725 s each on 16 vCPUs (AMD EPYC, Intel Xeon).", "relaxation of the lowest candidates by B3LYP-D4 in C-PCM water, in PySCF, 6 runs (26 to 37 atoms): 123 to 3,825 s each on 16 vCPUs (AMD EPYC).", "vibrations by B3LYP-D4 in C-PCM water, in PySCF, 16 runs (26 to 37 atoms): 810 to 2,265 s each on 32 vCPUs (AMD EPYC, Intel Xeon).", "search by a learned potential (OrbMol-v2) plus a model of solvation, 3 runs (11 to 29 atoms): 38 to 298 s each on 16 vCPUs (AMD EPYC).", "relaxation of the lowest candidates by B3LYP-D4 in C-PCM water, in PySCF, 2 runs (3 to 11 atoms): 17 to 108 s each on 4 vCPUs (AMD EPYC).", "vibrations by B3LYP-D4 in C-PCM water, in PySCF, 2 runs (3 to 11 atoms): 7 to 101 s each on 4 vCPUs (AMD EPYC).", "search by a learned potential (OrbMol-v2) plus a model of solvation (3 atoms): 10 s on 4 vCPUs (AMD EPYC).", "def2-TZVPD single points in PySCF, in four functionals in SMD water, and in ωB97M-V also in C-PCM and a vacuum, 7 runs (37 atoms): 846 to 1,146 s each on 16 vCPUs (AMD EPYC, Intel Xeon).", "def2-TZVPD single points in PySCF, in four functionals in SMD water, and in ωB97M-V also in C-PCM and a vacuum, 2 runs (26 to 29 atoms): 487 to 718 s each on 8 vCPUs (AMD EPYC, Intel Xeon).", "def2-TZVPD single points in PySCF, in four functionals in SMD water, and in ωB97M-V also in C-PCM and a vacuum, 2 runs (3 to 11 atoms): 18 to 74 s each on 4 vCPUs (AMD EPYC)."]}